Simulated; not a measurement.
{"formula": "SrCaZnF6", "space_group": "P-31c", "property": "refractive index and optical absorption", "method": {"name": "r²SCAN by independent particles, moved to HSE06's gap, without excitons, local fields, phonons or spin–orbit coupling", "program": "dft", "known_error": "In our tests on 54 crystals with direct gaps over 1.2 eV, it missed the refractive index measured below the gap by 3% on average, while Abbe numbers were about a quarter too high, and absorption near the edge was often only half the measured."}, "notes": ["The onsets rest on HSE06's gap, which is too narrow in such halides, and leave out excitons, which lower a real edge and so take back part of that error. In our tests on five, that gap lay from 1.5 eV under the measured edge of absorption to 0.3 above it.", "The remaining notes are on the crystal's structure and ground state.", "The gap of a halide in r²SCAN is typically 25 to 35% too narrow, by our tests."], "values": {"refractive_index_at_long_wavelengths": 1.43, "electronic_permittivity": 2.03, "refractive_index_at_589_nm": 1.43, "refractive_index_at_589_nm_by_polarisation": {"across c": 1.44, "along c": 1.42}, "birefringence_at_long_wavelengths": 0.014, "birefringence_at_589_nm": 0.015, "abbe_number": 100, "onset_of_direct_absorption_at_1_per_μm_eV": 8.79, "onset_above_band_gap_eV": 0.99, "onset_of_direct_absorption_at_10_per_μm_eV": 9.29, "direct_absorption_at_589_nm_per_μm": 0, "efficiency_of_an_ideal_solar_cell_0.5_μm_thick_by_direct_absorption_percent": 0.0}, "structure": {"cell": {"a": 5.608, "c": 10.222}, "sites": [["Sr", "2b", 0, 0, 0], ["Ca", "2c", "1/3", "2/3", 0.25], ["Zn", "2d", "2/3", "1/3", 0.25], ["F", "12i", 0.028, 0.3667, 0.6395]], "relaxed_in": "r²SCAN", "starting_structure": "a calculated one from the Alexandria database"}, "ground_state": {"method": "r²SCAN", "program": "dft", "energy_above_hull_meV_per_atom": 72, "magnetic_order": "none"}, "notes_on_the_results": {"notes": ["Every transition is moved up by 1.71 eV, which makes the least direct gap 7.79 eV, as in HSE06. That is also its band gap.", "The transition across r²SCAN's least direct gap, at Γ, is forbidden or nearly so: its Kane energy 2|p|²/m is under 0.01 eV. The first transition at that point whose mean Kane energy is 1 eV or more lies 1.02 eV higher.", "Direct absorption that is under 1 per μm, but can still matter in a thick piece, begins at the least direct gap of 7.79 eV.", "The polarisations' onsets lie close together: their spread, from where one reaches 1 per μm to where all do, is 0.04 eV.", "Up to 15 eV, the mean ε₂, smoothed, has peaks of 1.9 at 12.7 eV and 2.2 at 14.7 eV."]}, "run_times": {"this_property": ["HSE06 single point with band energies (18 atoms, 32 k-points, bands at 1 k-point): 23 s on 16 vCPUs (AMD EPYC).", "r²SCAN single point with independent-particle optics, 2 runs (18 atoms, 75 k-points): 14 s (1 k-point for the optics, 60 empty bands) and 5.5 min (82 empty bands) on 4 vCPUs (AMD EPYC).", "Together these used 29 vCPU-minutes."]}}